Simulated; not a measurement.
{"formula": "Pa2NpO6", "space_group": "P-3m1", "property": "magnetic ground state among collinear orders", "method": {"name": "r²SCAN", "program": "dft", "known_error": "On compounds of Ce, Yb and the actinides in our tests, it told rightly whether a magnet has a net moment or is an antiferromagnet in 29 of 41, and gave moments to 30 of 43 that have no magnetic order. Its competing phases and elements may have used any of our builds. Put on one zero, their energies agreed within 0.13 meV per atom in nine of ten, but about one magnetic run in fifty ended in another state."}, "notes": ["The moments are spins alone, and a site's is that within a sphere whose radius is about 0.4 of its atom's shortest bond.", "The values with spin–orbit coupling rest on a further run, with no atom moved and the spins started along c. All the others leave it out. A small change in an actinide's spin doesn't show that the coupling matters little.", "The polarisation is averaged over about 0.1 eV.", "Few compounds of Pa have been made, so a missing competing phase is likelier than usual.", "A partly filled 5f shell has several states in r²SCAN, and a calculation can end in one that is up to 0.1 eV per atom above the lowest, with another gap and another ranking of the magnetic orders.", "The moments on protactinium and neptunium are the spins alone, without the orbital moment, which opposes the spin and is usually as large or larger. The real moments on protactinium and neptunium, and their order, may be quite different, or they may vanish.", "r²SCAN can give a metal moments that are too large, or that the real one lacks, and can choose the wrong order."], "caution": "Some of these results are doubtful; see the notes after them.", "values": {"magnetic_order": "ferrimagnetic", "kind_of_order_is_decided_in_this_method": false, "net_moment_μB_per_formula_unit": 1.0, "magnetisation_T": 0.094, "site_moments_μB": {"Pa": [0.4, 0.36], "Np": [3.31, -3.31]}, "spin_polarisation_at_fermi_level_percent": 99, "whole_band_gap_of_the_insulating_spin_eV": 0.35, "with_spin_orbit": {"sizes_of_spin_moments_μB": {"Pa": 0.29, "Np": 3.16}, "net_spin_moment_μB_per_formula_unit": 0.8}, "without_it_on_the_same_k_points": {"sizes_of_spin_moments_μB": {"Pa": 0.38, "Np": 3.32}, "net_spin_moment_μB_per_formula_unit": 1.0}, "list_of_orders": [{"order": "the ground state's order (spins opposed in half of the Np–Pa pairs at 3.84 Å, half at 3.86 Å, none of the Pa–Pa pairs at 3.89 Å, half of the Np–Np pairs at 6.73 Å and all at 6.75 Å)", "energy_meV_per_magnetic_atom": -50}, {"order": "spins opposed in none of the Np–Pa pairs at 3.84 Å, none at 3.86 Å, 1/3 of the Pa–Pa pairs at 3.89 Å, none of the Np–Np pairs at 6.73 Å and none at 6.75 Å", "energy_meV_per_magnetic_atom": -49}, {"order": "spins opposed in half of the Np–Pa pairs at 3.84 Å, all at 3.86 Å, 5/9 of the Pa–Pa pairs at 3.89 Å, half of the Np–Np pairs at 6.73 Å and all at 6.75 Å", "energy_meV_per_magnetic_atom": -43}, {"order": "parallel spins", "energy_meV_per_magnetic_atom": 0}]}, "structure": {"cell": {"a": 3.889, "c": 9.421}, "sites": [["Pa", "2d", "1/3", "2/3", 0.3321], ["Np", "1a", 0, 0, 0], ["O", "2c", 0, 0, 0.2648], ["O", "2d", "1/3", "2/3", 0.0983], ["O", "2d", "1/3", "2/3", 0.5815]], "relaxed_in": "r²SCAN", "starting_structure": "a calculated one from the Alexandria database"}, "ground_state": {"method": "r²SCAN", "program": "dft", "energy_above_hull_meV_per_atom": 1}, "notes_on_the_results": {"notes": ["By their coarse meshes of k-points, the list's energies can be several meV off.", "The magnetic order is undecided, since the lowest states are too close to rank with confidence. One of them has a net moment of 5.0 μB per formula unit, and the values are for another. Spins are opposed in half of the Np–Pa pairs at 3.85 Å and in none of the Pa–Pa pairs at 3.89 Å.", "This is the lowest state found from 30 collinear starts. The list's distances and energies, per Pa or Np atom, are from rougher runs with fewer k-points, on one structure close to the final one. With the two compared states relaxed and with the full k-points, this state lies 1.2 meV per Pa or Np atom below parallel spins. The list leaves out further states, from −43 up.", "The starting structure's symmetry leaves electrons in a partly filled degenerate level, so strains that split it were tried too, and led to this state. Parallel spins weren't found with the same distortion, so the small difference between the two may hold more than a coupling of the spins.", "Spin–orbit coupling, which the search of orders leaves out, splits an f shell's levels by itself, so the real crystal may gain nothing by distorting.", "A distortion to a lower symmetry strains the crystal by up to 0.4% and shifts atoms by up to 0.02 Å, which is averaged out in the structure that is given. Before that averaging, Pa has 8 O at 2.20 to 2.40 Å.", "It is a half-metal, with its gap in the minority spin. r²SCAN puts the filled 5f levels of protactinium and neptunium too high and the empty ones too low, which can close a gap, and then makes its magnetic order and spin polarisation unreliable. Such salts are usually insulators, so the real crystal may well have a gap.", "Spin–orbit coupling takes the ground state's density of states at the Fermi level from 0.32 to 0.50 per eV per atom."]}}